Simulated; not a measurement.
{"formula": "TaMnRuSi", "space_group": "F-43m", "property": "band gap", "method": {"name": "HSE06, without phonons or spin–orbit coupling, but for the values that name the coupling", "program": "dft", "known_error": "In our tests on eight compounds of Cr, Fe, Co or Ni without moments, HSE06's gap was always wider than the measured one, by 0.5 to 2.3 eV, about as much as it lay above plain r²SCAN's."}, "notes": ["In our tests on eight semiconductors of Ru or Ir, HSE06's gaps were 0.3 eV wider than measured on average, and r²SCAN's were the nearer in six.", "The change that spin–orbit coupling makes to the gap is from HSE06 made self-consistent with it."], "caution": "The crystal's structure or ground state is in some doubt; see the notes after the results.", "values": {"band_gap_eV": 0.61, "gap_type": "indirect", "valence_top_at": "Γ", "conduction_bottom_at": "X", "least_direct_gap_eV": 1.17, "least_direct_gap_at": "X", "band_gap_with_spin_orbit_eV": 0.55, "least_direct_gap_with_spin_orbit_eV": 1.12}, "structure": {"cell": {"a": 5.964}, "sites": [["Ta", "4a", 0, 0, 0], ["Mn", "4c", 0.25, 0.25, 0.25], ["Ru", "4d", 0.75, 0.75, 0.75], ["Si", "4b", 0.5, 0.5, 0.5]], "relaxed_in": "r²SCAN", "starting_structure": "a calculated one from the Open Quantum Materials Database"}, "ground_state": {"method": "r²SCAN", "program": "dft", "energy_above_hull_meV_per_atom": 83, "band_gap_eV": 0.0, "band_gap_with_spin_orbit_eV": 0.0, "magnetic_order": "none"}, "notes_on_the_results": {"notes": ["The structure was relaxed as a metal's, since r²SCAN leaves it no gap.", "The remaining notes are on the crystal's structure and ground state.", "The ground state's bands, in r²SCAN, touch or overlap only slightly, and that functional can close a real gap."]}, "run_times": {"this_property": ["HSE06 single point with band energies (4 atoms, 7×7×7 k-mesh, bands at 1 k-point): 9 s on 16 vCPUs (AMD EPYC).", "HSE06+SOC single point with band energies (4 atoms, 7×7×7 k-mesh, bands at 1 k-point): 50 s on 16 vCPUs (AMD EPYC).", "Together these used 16 vCPU-minutes."]}}